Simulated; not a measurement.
{"formula": "C7H7AgO3S", "space_group": "P2_1/c", "property": "orbital make-up of the electronic states", "method": {"name": "r²SCAN+rVV10, with Löwdin's projections of the states", "program": "our DFT code", "known_error": "In our tests on 61 crystals, our DFT code and VASP agreed within 0.05 eV on a centre and 1 point on a share nine times in ten, but another choice of orbitals often changes a share by 10 to 60% of itself, and typically moves a centre by 0.1 eV, or by 0.3 for an early metal's d and 0.7 for a metal's p."}, "notes": ["Our DFT code projects the states on free atoms' orbitals, made orthogonal by Löwdin's method, and our own script averages over energy, so counts and shares are approximate.", "A shell's centre is the mean energy of the middle 80% of its filled states, over all its element's atoms, and its marks are the means around their 10% and 90% points. Its count includes its share of the bonds, so a formally empty shell has one too.", "What a shell has below the lowest energy that is counted, as in the 2s bands of N, O and F, is left out, so its count can be short.", "Energies are from the valence-band top, and states are counted down to −12 eV. A shell may have gaps between its marks, so its centre is a mean and needn't be a level. Weight in a distant band can pull a mark far out, and the centre too.", "The shares of the highest filled and the lowest empty state are means over any states that are degenerate with them. Those within 0.3 eV can differ, since a flatter band nearby can outweigh that state.", "The rest of the states lies in shells that aren't named, such as most elements' outer s, or in no orbital, as between the atoms. At the lowest empty state it is so large that the named shells are a poor description. Most metals' empty p shells aren't projected on, so their neighbours' counts and shares take in part of that weight.", "The remaining notes are on the crystal's structure and ground state.", "r²SCAN+rVV10 puts Cu's and Ag's filled d levels too high, so such a compound's gap is typically 0.6 to 1.1 eV too narrow, and can close."], "values": {"filled_shells": {"Ag 4d": {"electrons_per_atom": 9.9, "centre_eV": -1.34, "lower_mark_eV": -3.0, "upper_mark_eV": -0.4}, "H 1s": {"electrons_per_atom": 0.7, "centre_eV": -5.66, "lower_mark_eV": -9.9, "upper_mark_eV": -3.2}, "C 2p": {"electrons_per_atom": 2.9, "centre_eV": -4.85, "lower_mark_eV": -9.3, "upper_mark_eV": -1.2}, "O 2p": {"electrons_per_atom": 4.9, "centre_eV": -4.01, "lower_mark_eV": -7.6, "upper_mark_eV": -1.3}, "S 3p": {"electrons_per_atom": 1.4, "centre_eV": -7.2, "lower_mark_eV": -9.5, "upper_mark_eV": -4.4}}, "shares_within_0.3_eV_of_the_valence_band_top_percent": {"Ag 4d": 62, "O 2p": 30, "C 2p": 5, "S 3p": 1, "the rest": 3}, "shares_within_0.3_eV_of_the_conduction_band_bottom_percent": {"C 2p": 60, "H 1s": 4, "O 2p": 4, "S 3p": 2, "Ag 4d": 1, "the rest": 29}, "shares_of_the_highest_filled_state_percent": {"Ag 4d": 61, "O 2p": 34, "C 2p": 2, "the rest": 2}, "shares_of_the_lowest_empty_state_percent": {"C 2p": 23, "O 2p": 6, "H 1s": 3, "Ag 4d": 1, "the rest": 67}}, "structure": {"cell": {"a": 15.261, "b": 5.862, "c": 8.46, "beta": 94.48}, "sites": [["Ag", "4e", 0.0354, 0.1243, 0.2983], ["H", "4e", 0.1639, 0.0837, 0.59], ["H", "4e", 0.2794, 0.5627, 0.3169], ["H", "4e", 0.2911, 0.1701, 0.0609], ["H", "4e", 0.4073, 0.6874, 0.785], ["H", "4e", 0.4255, 0.1736, 0.7778], ["H", "4e", 0.4384, 0.117, 0.9828], ["H", "4e", 0.4966, 0.1546, 0.4018], ["C", "4e", 0.2145, 0.6926, 0.956], ["C", "4e", 0.217, 0.0236, 0.5233], ["C", "4e", 0.283, 0.7299, 0.3712], ["C", "4e", 0.2894, 0.1623, 0.5064], ["C", "4e", 0.3543, 0.6283, 0.8531], ["C", "4e", 0.3585, 0.09, 0.4199], ["C", "4e", 0.434, 0.2461, 0.3951], ["O", "4e", 0.0456, 0.7154, 0.9791], ["O", "4e", 0.1154, 0.0193, 0.8388], ["O", "4e", 0.1385, 0.5081, 0.6283], ["S", "4e", 0.1226, 0.6304, 0.4782]], "relaxed_in": "r²SCAN+rVV10", "starting_structure": "a measured one from the Crystallography Open Database"}, "ground_state": {"method": "r²SCAN+rVV10", "program": "our DFT code", "energy_above_hull_meV_per_atom": 230, "magnetic_order": "none"}, "notes_on_the_results": {"notes": ["The remaining notes are on the crystal's structure and ground state.", "Its volume ends 5% smaller than in the measured structure from which it began. The calculation leaves out thermal and zero-point expansion."]}, "run_times": {"this_property": ["Our DFT code, r²SCAN+rVV10 single point with density of states (76 atoms, 45 k-points, 280-point k-mesh for the density of states): 4.9 min on 16 vCPUs (AMD EPYC)."]}}